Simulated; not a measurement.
{"material": "amorphous Hf₄₅Mg₃₉Zr₁₆ oxynitride with 7% N", "family": "amorphous high-κ oxides", "design": {"base": "Hf", "second": "Mg", "second_percent": 39, "third": "Zr", "third_percent": 16, "fourth": null, "fourth_percent": 0, "nitrogen": 7}, "nominal_atomic_percent": {"Hf": 17.61, "Mg": 15.26, "N": 4.26, "O": 56.61, "Zr": 6.26}, "method": "The learned potential PET-MAD-S 1.6 cooled 6 melts of about 98 atoms (starting temperature 4100 to 4400 K) at 91 to 830 K/ps, with its pressure corrected to DFT's, to 45% of their starting temperature, and then to 300 K in a few ps. r²SCAN+rVV10 then relaxed each glass's atoms and volume at 0 K. Springs kept the hot anions from pairing. So fast a quench leaves more disorder than a real glass has, and the composition may really crystallise or unmix. VASP then calculated the cells in r²SCAN+rVV10 at one k-point, without spin. A learned potential proposes how the ions follow a strain or a field, and directions in which it slides are pinned. That can leave one cell's modulus a fifth too high. The moduli are Voigt's averages, an upper bound. Neighbours are counted within 1.32 times the cation's usual distance to its three nearest anions, and their means are over the cations. The mean bond length averages each kind of bond's median. The formation energy is from the elements' crystals and molecules, with no correction. The electrons' responses are plain r²SCAN's. The spectrum is of independent electrons on a finer mesh, with the empty bands raised by HSE06's shift. Tauc's line is fitted where α is 30,000 to 200,000 per cm, and no gap is given where it ends well below the cells' lowest transitions. The index is at 633 nm, from ε∞ in a finite field, with that spectrum's dispersion.", "check_against_measurements": {"summary": "Against measurements on dense films and bulk glasses of oxides and oxynitrides, this method's mean error, and its root-mean-square error in a change, were: density 1% low and 5% (45 cases); Young's modulus 18% low and 21% (29 cases); index 1% high and 3% (34 cases); dielectric constant κ 3% low and 37% (76 cases); Tauc gap 13% low and 23% (31 cases, and 1 with no value). Over amorphous materials of all sorts, they were 1% high and 2% for 50 bond lengths, and 1% high and 13% for 53 coordination numbers. No formation energy or thermal conductivity was compared.", "properties": {"density": {"bar": "met", "least_change_taken_as_resolved": "12%"}, "Young's modulus": {"bar": "missed, with an error in a change of 21% (23% among films), against a bar of 11% and 64% for predicting no change", "least_change_taken_as_resolved": "26%"}, "refractive index": {"bar": "missed, with an error in a change of 4.1% among films, against a bar of 3.5% and 19% for predicting no change", "least_change_taken_as_resolved": "7%"}, "dielectric constant κ": {"bar": "missed, with an error in a change of 37% (45% among films), against a bar of 15% and 90% for predicting no change", "least_change_taken_as_resolved": "57%"}, "Tauc gap": {"bar": "missed, with an error in a change of 23%, against a bar of 9% and 39% for predicting no change", "least_change_taken_as_resolved": "26%"}, "mean bond length": {"bar": "missed, with an error in a change of 2.7% among films, against a bar of 2% and 22% for predicting no change", "least_change_taken_as_resolved": "4%"}, "mean coordination number": {"bar": "missed, with an error in a change of 13% (15% among films), against a bar of 10% and 69% for predicting no change", "least_change_taken_as_resolved": "17%"}}}, "density_g_per_cm3": {"mean": 6.845, "standard_error": 0.044, "cells": 6}, "youngs_modulus_gpa": {"mean": 140.61, "standard_error": 5.913, "cells": 6}, "refractive_index": {"mean": 2.016, "standard_error": 0.007, "cells": 4}, "static_dielectric_constant": {"mean": 17.504, "standard_error": 0.32, "cells": 4}, "tauc_gap_ev": {"mean": 4.555, "standard_error": 0.151, "cells": 4}, "mean_coordination": {"mean": 5.686, "standard_error": 0.072, "cells": 6}, "mean_bond_length_angstrom": {"mean": 2.083, "standard_error": 0.006, "cells": 6}, "formation_energy_ev_per_atom": {"mean": -3.316, "standard_error": 0.007, "cells": 6}, "neighbours": {"Hf": {"N": {"number": 0.573, "median_distance_angstrom": 2.13}, "O": {"number": 5.505, "median_distance_angstrom": 2.097}}, "Mg": {"N": {"number": 0.211, "median_distance_angstrom": 2.146}, "O": {"number": 4.867, "median_distance_angstrom": 2.041}}, "N": {"Hf": {"number": 2.458, "median_distance_angstrom": 2.13}, "Mg": {"number": 0.792, "median_distance_angstrom": 2.146}, "Zr": {"number": 0.792, "median_distance_angstrom": 2.115}}, "O": {"Hf": {"number": 1.708, "median_distance_angstrom": 2.097}, "Mg": {"number": 1.319, "median_distance_angstrom": 2.041}, "Zr": {"number": 0.602, "median_distance_angstrom": 2.114}}, "Zr": {"N": {"number": 0.528, "median_distance_angstrom": 2.115}, "O": {"number": 5.556, "median_distance_angstrom": 2.114}}}, "spectrum": {"note": "Near and below the gap it includes the defect states that so fast a quench leaves.", "photon_energy_ev": [3.6, 4.1, 4.6, 5.1, 5.6, 6.1, 6.6, 7.1, 7.6], "epsilon_2": [0.0, 0.0, 0.058, 0.242, 0.882, 1.464, 2.506, 3.674, 4.451]}, "notes_on_the_results": {"remarks": ["1 of the 6 melts showed Bragg peaks at first, and ended amorphous only when cooled again, faster.", "HSE06's highest filled and lowest empty levels at Γ, which may be a defect's, lie 4.40, 4.87, 4.95, 4.63 eV apart in the cells. It puts the six levels on each side of the gap 0.98 eV further apart, on average, than r²SCAN does.", "Tauc's line is fitted to the cells' mean r²SCAN spectrum of independent electrons, raised by that much, where α is 30,000 to 200,000 cm⁻¹. α first reaches 10,000 cm⁻¹ at 4.90 eV and 100,000 cm⁻¹ at 5.60 eV.", "The cells' own indices are 2.035, 2.003, 2.012, 2.015, and those cells' mean density is 6.793 g/cm³."]}, "run_times": ["melt and quench on the learned potential PET-MAD-S 1.6, 6 runs (97 to 100 atoms): 3,234 to 8,465 s each on 4 vCPUs (AMD EPYC, Intel Xeon).", "r²SCAN+rVV10 relaxation in VASP, 6 runs (97 to 100 atoms): 258 to 618 s each on 16 vCPUs (AMD EPYC, Intel Xeon).", "r²SCAN response to a field in VASP, 4 runs (97 to 100 atoms): 712 to 1,078 s each on 16 vCPUs (AMD EPYC, Intel Xeon).", "r²SCAN+rVV10 force constants in VASP, 4 runs (97 to 100 atoms): 459 to 1,037 s each on 16 vCPUs (AMD EPYC).", "r²SCAN+rVV10 elastic constants in VASP, 6 runs (97 to 100 atoms): 691 to 2,166 s each on 16 vCPUs (AMD EPYC, Intel Xeon).", "HSE06 levels in VASP, 4 runs (97 to 100 atoms): 142 to 445 s each on 16 vCPUs (AMD EPYC, Intel Xeon).", "r²SCAN optical spectrum in VASP, 4 runs (97 to 100 atoms): 429 to 649 s each on 16 vCPUs (AMD EPYC, Intel Xeon)."]}